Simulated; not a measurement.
{"formula": "Li2NpO4", "space_group": "Imma", "property": "magnetic ground state among collinear orders", "method": {"name": "r²SCAN", "program": "dft", "known_error": "On compounds of Ce, Yb and the actinides in our tests, it told rightly whether a magnet has a net moment or is an antiferromagnet in 29 of 41, and gave moments to 30 of 43 that have no magnetic order."}, "notes": ["The moments are spins alone, and a site's is that within a sphere whose radius is about 0.4 of its atom's shortest bond.", "A label such as O1 counts that element's sites, in the structure's order.", "The values with spin–orbit coupling rest on a further run, with no atom moved and the spins started along c. All the others leave it out. A small change in an actinide's spin doesn't show that the coupling matters little.", "A partly filled 5f shell has several states in r²SCAN, and a calculation can end in one that is up to 0.1 eV per atom above the lowest, with another gap and another ranking of the magnetic orders.", "The moments on neptunium are the spins alone, without the orbital moment, which opposes the spin and is usually as large or larger. The real moments on neptunium, and their order, may be quite different, or they may vanish.", "r²SCAN puts the filled 5f levels of neptunium too high and the empty ones too low, so the real gap may be much wider than r²SCAN's, as it was by 1.5 to 2 eV in our tests of three dioxides.", "With spin–orbit coupling a gap in r²SCAN is usually too narrow, so it needn't be nearer the real one than the gap without."], "caution": "Some of these results are doubtful; see the notes after them.", "values": {"magnetic_order": "antiferromagnetic", "kind_of_order_is_decided_in_this_method": true, "net_moment_μB_per_formula_unit": 0.0, "site_moments_μB": {"Np": [0.89, -0.89], "O1": [0.04, -0.04]}, "with_spin_orbit": {"sizes_of_spin_moments_μB": {"Np": 0.84}}, "without_it_on_the_same_k_points": {"sizes_of_spin_moments_μB": {"Np": 0.89}}, "list_of_orders": [{"order": "the ground state's order (spins opposed in all of the Np–Np pairs at 3.47 Å, none at 5.01 Å and none at 6.01 Å)", "energy_meV_per_magnetic_atom": -5.7}, {"order": "spins opposed in all of the Np–Np pairs at 3.47 Å, half at 5.01 Å and all at 6.01 Å", "energy_meV_per_magnetic_atom": -5.2}, {"order": "spins opposed in all of the Np–Np pairs at 3.47 Å, all at 5.01 Å and none at 6.01 Å", "energy_meV_per_magnetic_atom": -4.8}, {"order": "spins opposed in half of the Np–Np pairs at 3.47 Å, half at 5.01 Å and all at 6.01 Å", "energy_meV_per_magnetic_atom": -2.5}, {"order": "parallel spins", "energy_meV_per_magnetic_atom": 0}]}, "structure": {"cell": {"a": 6.012, "b": 6.933, "c": 8.012}, "sites": [["Li", "4c", 0.25, 0.25, 0.25], ["Li", "4e", 0, 0.25, 0.6276], ["Np", "4a", 0, 0, 0], ["O", "8h", 0, 0.0163, 0.2342], ["O", "8i", 0.2197, 0.25, 0.9991]], "relaxed_in": "r²SCAN", "starting_structure": "a calculated one from the Open Quantum Materials Database"}, "ground_state": {"method": "r²SCAN", "program": "dft", "energy_above_hull_meV_per_atom": 41}, "notes_on_the_results": {"notes": ["By their coarse meshes of k-points, the list's energies can be several meV off.", "The crystal lies 41 meV per atom above another structure of this formula, one built by analogy with a form of Li₂UO₄, in space group Pnma.", "Spins are opposed in all of the Np–Np pairs at 3.47 Å and in none at 5.01 Å. The spins form alternating (010) layers, 3.5 Å apart.", "This is the lowest state found from nine collinear starts. The list's distances and energies, per Np, are from rougher runs with fewer k-points, on the structure relaxed from parallel spins. With the full k-points, and relaxed only where that promised a gain, this state lies 5.7 meV per Np below parallel spins. Relaxing this order promised next to no gain, so its structure is the one to which the parallel start relaxed. The list leaves out further states, from −2.4 up."]}}